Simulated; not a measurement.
{"material": "VSi₂ on 3C-SiC(001)", "family": "contacts to silicon carbide", "design": {"semiconductor": "3C-SiC", "face": "(001)", "contact": "VSi2"}, "name": "VSi₂ on 3C-SiC(001)", "semiconductor": "3C-SiC", "semiconductor_face": "(001)", "contact": "VSi2", "contact_structure": "CrSi₂ type", "contact_space_group": "P6_222", "spin": "none, so any magnetic order is left out", "terminating_element": null, "segregated_element": null, "method": "Periodic cells of alternating semiconductor and contact, each with two interfaces and its own orientation of the contact, which takes the strain. The learned potential PET-MAD chose each cell's endings and arrangement. Our DFT code then relaxed all but the semiconductor's middle in r²SCAN (PAW, 480 eV). A barrier joins r²SCAN's Fermi level to the bulk's HSE06 band edges through the electrostatic potential in that middle, with spin–orbit coupling in the valence edge. It and the interface energy are means of the cell's two interfaces. The interface energy is against the bulk semiconductor and the strained contact, whose strain energy is the learned potential's, at the chemical potentials given, which are in the middle of any range that is left free, and against the pure element for any added atoms. That with no reservoir has each cell at the potentials that favour it least, of those that the two crystals allow. A relaxation has settled once its forces are under 0.12 eV/Å and the next step promises under 0.03 eV, or once they are under 0.35 eV/Å and two steps have gained under 0.03 eV.", "check_against_measurements": {"summary": "This method failed its comparison with measurements on such contacts. Against 8 published barriers of cleanly laid or reacted contacts on bare 6H-SiC, it was 0.39 eV off (root mean square), and 0.18 eV too high on average. Seven more, on oxygen-covered 3C-SiC, were 0.71 eV too low. Over all 15, the difference between two contacts was 0.51 eV off, which is worse than the 0.41 eV of predicting none, and had the right sign in only 12 of 23 pairs that differ by 0.2 eV or more. Most compounds, and interface energies, are unchecked. The calculated gaps are 0.11 to 0.14 eV under the measured ones in Hara's thesis (Kyoto University). So these values are this method's, and aren't known to be a real contact's.", "properties": {}}, "notes": ["with one cell, the barrier is that of the arrangement found, and another search could give a different one", "every interface is clean and at 0 K; the search lets the outer 3 to 4 Å of each crystal mix, which for a reactive metal can take up most or all of the contact, as that may be only 11 Å thick", "the search is short and can miss the lowest arrangement, and the barriers have no image lowering or band bending", "the k-mesh is shifted to leave out the zone's centre, so states at a band's very edge aren't sampled; a negative barrier means that the Fermi level lies in the band, and its size is rough", "VASP supplied the band edges' small steps from the k-mesh to the true extrema, and the spin–orbit shift"], "electron_barrier_eV": 0.22, "hole_barrier_eV": 2.0, "hse06_band_gap_eV": 2.22, "interface_energy_J_per_m2": 2.93, "interface_energy_with_no_reservoir_J_per_m2": 2.93, "values_are": "means over the cells", "cells_without_a_result": 0, "barrier_standard_error_eV": 0.27, "barrier_standard_error_is": "from the 0.27 eV by which such a contact's cells usually scatter", "chemical_potentials_against_the_elements_eV": {"Si": -0.35, "C": -0.36, "V": -0.7}, "cells": [{"contact_face": "(10-10)", "contact_strains_percent": [1.9, -2.6], "area_angstrom2": 56.9, "formula": "C54Si96V21", "electron_barrier_eV": 0.22, "hole_barrier_eV": 2.0, "interface_energy_J_per_m2": 2.93, "rough_electron_barriers_at_the_semiconductors_upper_and_lower_faces_from_the_field_in_its_middle_eV": [0.31, 0.14], "k_mesh": [4, 4, 1], "largest_force_eV_per_angstrom": 0.107, "relaxation_settled": true, "thickest_mixed_layer_angstrom": 0.0, "contact_atoms": 57, "contact_atoms_over_3.6_angstrom_from_the_semiconductors": 36, "structure_from_the_learned_potential": {"lattice_angstrom": [[6.157, 0.0, 0.0], [0.0, 9.236, 0.0], [-1.535, 1.524, 34.493]], "species": ["Si", "Si", "Si", "Si", "Si", "Si", "V", "V", "V", "V", "Si", "Si", "Si", "Si", "Si", "Si", "V", "V", "V", "Si", "Si", "Si", "Si", "Si", "Si", "C", "C", "C", "C", "C", "C", "Si", "Si", "Si", "Si", "Si", "Si", "C", "C", "C", "C", "C", "C", "Si", "Si", "Si", "Si", "Si", "Si", "C", "C", "C", "C", "C", "C", "Si", "Si", "Si", "Si", "Si", "Si", "C", "C", "C", "C", "C", "C", "Si", "Si", "Si", "Si", "Si", "Si", "C", "C", "C", "C", "C", "C", "Si", "Si", "Si", "Si", "Si", "Si", "C", "C", "C", "C", "C", "C", "Si", "Si", "Si", "Si", "Si", "Si", "C", "C", "C", "C", "C", "C", "Si", "Si", "Si", "Si", "Si", "Si", "C", "C", "C", "C", "C", "C", "Si", "Si", "Si", "Si", "Si", "Si", "C", "C", "C", "C", "C", "C", "Si", "Si", "Si", "Si", "Si", "Si", "V", "V", "Si", "Si", "Si", "Si", "Si", "Si", "V", "V", "V", "V", "Si", "Si", "Si", "Si", "Si", "Si", "V", "V", "Si", "Si", "Si", "Si", "Si", "Si", "V", "V", "V", "V", "Si", "Si", "Si", "Si", "Si", "Si", "V", "V"], "cartesian_positions_angstrom": [[5.12, 5.028, -15.403], [1.036, 7.298, -15.399], [1.024, 2.718, -15.378], [5.134, 0.369, -15.379], [3.079, 1.544, -14.857], [3.078, 6.162, -14.719], [5.112, 2.705, -14.112], [1.041, 0.388, -14.111], [0.997, 5.073, -14.043], [5.154, 7.253, -14.04], [2.982, 3.814, -13.332], [3.172, 8.52, -13.33], [1.098, 7.474, -12.801], [5.056, 4.853, -12.798], [0.9, 2.477, -12.681], [5.258, 0.63, -12.669], [3.074, 1.549, -12.362], [3.076, 6.164, -12.15], [6.153, 6.164, -11.148], [4.432, 1.492, -10.377], [1.73, 1.592, -10.376], [1.748, 4.67, -10.357], [4.41, 7.652, -10.352], [4.392, 4.642, -10.326], [1.76, 7.683, -10.325], [4.624, 3.06, -9.312], [1.532, 0.027, -9.31], [1.576, 3.105, -9.278], [4.579, 9.218, -9.276], [1.487, 6.177, -9.203], [4.67, 6.147, -9.202], [6.143, 9.226, -8.214], [0.013, 3.097, -8.216], [3.094, 3.078, -8.166], [3.062, 0.011, -8.164], [3.078, 6.161, -8.157], [6.157, 6.16, -8.09], [-0.0, 1.544, -7.13], [3.088, 4.618, -7.08], [3.069, 7.704, -7.081], [3.078, 1.544, -7.083], [6.152, 7.721, -7.072], [0.004, 4.599, -7.07], [4.625, 1.542, -6.0], [1.531, 1.541, -6.0], [4.612, 7.708, -5.984], [1.545, 4.61, -5.984], [1.535, 7.705, -5.983], [4.622, 4.614, -5.982], [1.539, 3.074, -4.903], [1.538, 6.158, -4.904], [1.538, 0.006, -4.903], [4.619, 3.076, -4.903], [4.618, 6.161, -4.904], [4.618, 0.008, -4.903], [3.079, 0.0, -3.81], [3.079, 3.079, -3.81], [3.079, 6.157, -3.81], [6.157, 0.0, -3.81], [6.157, 3.079, -3.81], [6.157, 6.157, -3.81], [3.079, 1.539, -2.721], [3.079, 4.618, -2.721], [3.079, 7.696, -2.721], [6.157, 1.539, -2.721], [6.157, 4.618, -2.721], [6.157, 7.696, -2.721], [4.618, 7.696, -1.633], [4.618, 1.539, -1.633], [4.618, 4.618, -1.633], [1.539, 7.696, -1.633], [1.539, 1.539, -1.633], [1.539, 4.618, -1.633], [4.618, 0.0, -0.544], [4.618, 3.079, -0.544], [4.618, 6.157, -0.544], [1.539, 0.0, -0.544], [1.539, 3.079, -0.544], [1.539, 6.157, -0.544], [0.0, 6.157, 0.544], [0.0, 0.0, 0.544], [0.0, 3.079, 0.544], [3.079, 6.157, 0.544], [3.079, 0.0, 0.544], [3.079, 3.079, 0.544], [0.0, 7.696, 1.633], [0.0, 1.539, 1.633], [0.0, 4.618, 1.633], [3.079, 7.696, 1.633], [3.079, 1.539, 1.633], [3.079, 4.618, 1.633], [1.539, 4.618, 2.721], [1.539, 7.696, 2.721], [1.539, 1.539, 2.721], [4.618, 4.618, 2.721], [4.618, 7.696, 2.721], [4.618, 1.539, 2.721], [1.539, 6.157, 3.81], [1.539, 0.0, 3.81], [1.539, 3.079, 3.81], [4.618, 6.157, 3.81], [4.618, 0.0, 3.81], [4.618, 3.079, 3.81], [3.077, 3.078, 4.898], [3.075, 6.144, 4.896], [3.073, 0.003, 4.895], [6.159, 3.075, 4.898], [6.164, 6.15, 4.895], [6.161, 0.009, 4.897], [0.021, 7.7, 5.976], [3.058, 7.687, 5.976], [0.012, 4.609, 5.993], [3.068, 1.544, 5.993], [6.144, 1.544, 6.008], [3.091, 4.609, 6.008], [4.618, 7.692, 7.002], [1.538, 1.541, 7.086], [1.542, 4.607, 7.086], [4.646, 4.595, 7.096], [4.591, 1.555, 7.097], [1.54, 7.692, 7.105], [4.564, -0.002, 8.101], [4.671, 6.15, 8.101], [1.541, 3.074, 8.152], [1.533, 6.118, 8.216], [1.543, 0.03, 8.216], [4.618, 3.076, 8.236], [3.16, 6.504, 9.075], [6.077, 8.882, 9.075], [3.125, 8.86, 9.262], [6.11, 6.524, 9.264], [0.053, 2.917, 9.334], [3.028, 3.231, 9.339], [1.626, 5.271, 10.553], [1.458, 0.87, 10.556], [5.679, 4.285, 11.254], [3.564, 1.857, 11.256], [3.582, 6.425, 11.394], [5.662, 8.954, 11.394], [1.543, 7.69, 11.708], [1.543, 3.071, 11.876], [5.666, 6.539, 12.545], [3.576, 8.835, 12.55], [3.621, 4.199, 12.589], [5.622, 1.94, 12.593], [1.564, 5.396, 13.213], [1.524, 0.748, 13.214], [5.669, 4.259, 13.89], [3.576, 1.883, 13.896], [5.632, 8.868, 13.923], [3.613, 6.51, 13.925], [1.541, 7.686, 14.518], [1.541, 3.069, 14.534], [3.58, 8.867, 15.166], [3.605, 4.244, 15.157], [5.666, 6.506, 15.168], [5.641, 1.893, 15.161], [1.535, 0.758, 15.812], [1.554, 5.377, 15.81], [3.59, 1.907, 16.491], [3.595, 6.533, 16.491], [5.645, 8.842, 16.492], [5.651, 4.232, 16.491], [1.543, 7.689, 17.172], [1.544, 3.071, 17.139], [5.647, 1.957, 17.818], [5.648, 6.572, 17.833], [3.595, 8.805, 17.835], [3.597, 4.185, 17.82], [1.548, 0.756, 18.45], [1.534, 5.384, 18.449]]}, "structure_relaxed_in_r2scan": {"lattice_angstrom": [[6.157, 0.0, 0.0], [0.0, 9.236, 0.0], [-1.536, 1.529, 34.484]], "species": ["Si", "Si", "Si", "Si", "Si", "Si", "V", "V", "V", "V", "Si", "Si", "Si", "Si", "Si", "Si", "V", "V", "V", "Si", "Si", "Si", "Si", "Si", "Si", "C", "C", "C", "C", "C", "C", "Si", "Si", "Si", "Si", "Si", "Si", "C", "C", "C", "C", "C", "C", "Si", "Si", "Si", "Si", "Si", "Si", "C", "C", "C", "C", "C", "C", "Si", "Si", "Si", "Si", "Si", "Si", "C", "C", "C", "C", "C", "C", "Si", "Si", "Si", "Si", "Si", "Si", "C", "C", "C", "C", "C", "C", "Si", "Si", "Si", "Si", "Si", "Si", "C", "C", "C", "C", "C", "C", "Si", "Si", "Si", "Si", "Si", "Si", "C", "C", "C", "C", "C", "C", "Si", "Si", "Si", "Si", "Si", "Si", "C", "C", "C", "C", "C", "C", "Si", "Si", "Si", "Si", "Si", "Si", "C", "C", "C", "C", "C", "C", "Si", "Si", "Si", "Si", "Si", "Si", "V", "V", "Si", "Si", "Si", "Si", "Si", "Si", "V", "V", "V", "V", "Si", "Si", "Si", "Si", "Si", "Si", "V", "V", "Si", "Si", "Si", "Si", "Si", "Si", "V", "V", "V", "V", "Si", "Si", "Si", "Si", "Si", "Si", "V", "V"], "cartesian_positions_angstrom": [[5.118, 5.021, -15.377], [1.037, 7.306, -15.376], [1.02, 2.702, -15.355], [5.135, 0.388, -15.355], [3.078, 1.545, -14.894], [3.078, 6.164, -14.768], [5.109, 2.699, -14.09], [1.047, 0.391, -14.09], [1.005, 5.135, -13.984], [5.15, 7.191, -13.983], [2.996, 3.808, -13.387], [3.16, 8.519, -13.382], [1.076, 7.534, -12.743], [5.08, 4.79, -12.744], [0.888, 2.43, -12.624], [5.269, 0.665, -12.621], [3.076, 1.546, -12.397], [3.078, 6.162, -12.184], [6.158, 6.159, -11.132], [4.512, 1.502, -10.389], [1.646, 1.578, -10.389], [1.753, 4.652, -10.372], [4.404, 7.663, -10.371], [4.378, 4.626, -10.322], [1.779, 7.69, -10.322], [4.616, 3.063, -9.298], [1.541, 0.017, -9.298], [1.58, 3.099, -9.274], [4.576, 9.216, -9.275], [1.499, 6.173, -9.215], [4.658, 6.142, -9.215], [6.142, 9.219, -8.22], [0.015, 3.096, -8.22], [3.09, 3.07, -8.162], [3.067, 0.009, -8.162], [3.078, 6.158, -8.168], [6.157, 6.158, -8.103], [-0.0, 1.539, -7.128], [3.088, 4.617, -7.08], [3.07, 7.698, -7.08], [3.078, 1.54, -7.074], [6.152, 7.713, -7.073], [0.005, 4.602, -7.073], [4.627, 1.54, -6.002], [1.53, 1.539, -6.002], [4.614, 7.704, -5.987], [1.544, 4.611, -5.987], [1.534, 7.7, -5.985], [4.623, 4.614, -5.985], [1.538, 3.073, -4.902], [1.538, 6.156, -4.902], [1.538, 0.004, -4.902], [4.62, 3.075, -4.902], [4.619, 6.159, -4.902], [4.619, 0.006, -4.902], [3.079, 0.0, -3.81], [3.079, 3.079, -3.81], [3.079, 6.157, -3.81], [6.157, 0.0, -3.81], [6.157, 3.079, -3.81], [6.157, 6.157, -3.81], [3.079, 1.539, -2.721], [3.079, 4.618, -2.721], [3.079, 7.696, -2.721], [6.157, 1.539, -2.721], [6.157, 4.618, -2.721], [6.157, 7.696, -2.721], [4.618, 7.696, -1.633], [4.618, 1.539, -1.633], [4.618, 4.618, -1.633], [1.539, 7.696, -1.633], [1.539, 1.539, -1.633], [1.539, 4.618, -1.633], [4.618, 0.0, -0.544], [4.618, 3.079, -0.544], [4.618, 6.157, -0.544], [1.539, 0.0, -0.544], [1.539, 3.079, -0.544], [1.539, 6.157, -0.544], [0.0, 6.157, 0.544], [0.0, 0.0, 0.544], [0.0, 3.079, 0.544], [3.079, 6.157, 0.544], [3.079, 0.0, 0.544], [3.079, 3.079, 0.544], [0.0, 7.696, 1.633], [0.0, 1.539, 1.633], [0.0, 4.618, 1.633], [3.079, 7.696, 1.633], [3.079, 1.539, 1.633], [3.079, 4.618, 1.633], [1.539, 4.618, 2.721], [1.539, 7.696, 2.721], [1.539, 1.539, 2.721], [4.618, 4.618, 2.721], [4.618, 7.696, 2.721], [4.618, 1.539, 2.721], [1.539, 6.157, 3.81], [1.539, 0.0, 3.81], [1.539, 3.079, 3.81], [4.618, 6.157, 3.81], [4.618, 0.0, 3.81], [4.618, 3.079, 3.81], [3.077, 3.081, 4.903], [3.077, 6.144, 4.901], [3.073, 0.005, 4.899], [6.159, 3.076, 4.903], [6.162, 6.152, 4.899], [6.159, 0.012, 4.901], [0.022, 7.704, 5.984], [3.057, 7.688, 5.984], [0.012, 4.615, 5.987], [3.068, 1.542, 5.987], [6.14, 1.542, 6.005], [3.096, 4.614, 6.005], [4.618, 7.696, 7.014], [1.537, 1.55, 7.083], [1.542, 4.606, 7.083], [4.652, 4.589, 7.106], [4.584, 1.567, 7.106], [1.54, 7.696, 7.12], [4.556, 0.008, 8.103], [4.681, 6.147, 8.103], [1.54, 3.078, 8.135], [1.543, 6.119, 8.223], [1.536, 0.037, 8.223], [4.618, 3.078, 8.248], [3.182, 6.488, 9.1], [6.055, 8.903, 9.1], [3.119, 8.858, 9.266], [6.118, 6.533, 9.267], [0.064, 2.884, 9.334], [3.015, 3.27, 9.336], [1.638, 5.273, 10.569], [1.443, 0.879, 10.569], [5.694, 4.284, 11.261], [3.546, 1.865, 11.261], [3.597, 6.463, 11.414], [5.643, 8.922, 11.414], [1.542, 7.693, 11.701], [1.541, 3.075, 11.876], [5.678, 6.532, 12.541], [3.563, 8.853, 12.542], [3.611, 4.198, 12.586], [5.629, 1.95, 12.587], [1.563, 5.398, 13.232], [1.52, 0.751, 13.232], [5.672, 4.271, 13.896], [3.569, 1.877, 13.896], [5.634, 8.884, 13.923], [3.607, 6.5, 13.923], [1.542, 7.692, 14.499], [1.542, 3.074, 14.534], [3.58, 8.876, 15.167], [3.604, 4.258, 15.158], [5.661, 6.507, 15.167], [5.637, 1.89, 15.158], [1.53, 0.762, 15.801], [1.553, 5.386, 15.801], [3.589, 1.904, 16.497], [3.603, 6.536, 16.504], [5.638, 8.847, 16.504], [5.652, 4.244, 16.496], [1.542, 7.692, 17.162], [1.542, 3.074, 17.118], [5.646, 1.976, 17.828], [5.648, 6.589, 17.858], [3.592, 8.794, 17.858], [3.595, 4.171, 17.828], [1.544, 0.766, 18.431], [1.539, 5.381, 18.43]]}}], "run_times": ["structure search with the learned potential PET-MAD (171 atoms): 1,052 s on 16 vCPUs (AMD EPYC).", "r²SCAN relaxation in our DFT code (171 atoms): 117 s on 16 vCPUs (AMD EPYC).", "r²SCAN single point in our DFT code (171 atoms): 351 s on 16 vCPUs (AMD EPYC)."]}